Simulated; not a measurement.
{"formula": "CsMn(CO3)2", "space_group": "P-1", "property": "relaxed structure and formation energy", "method": {"name": "r²SCAN+U (U = 1.7 eV on Mn)", "program": "dft", "known_error": "On oxides and halides with a U in our tests, it missed measured formation enthalpies by 0.03 eV per atom and volumes by 1% on average. Its competing phases and elements may have used any of our builds. Put on one zero, their energies agreed within 0.13 meV per atom in nine of ten, but about one magnetic run in fifty ended in another state."}, "notes": ["A learned potential took the relaxation's first steps, and DFT finished it. No distortion of lower symmetry was looked for, except any that an order of spins or orbitals brings, so the crystal may be unstable against one.", "The hull is built from a list of measured and predicted phases of these elements, in the same method. Most of those were relaxed by a learned potential and then loosely by DFT, which in a few left the potential's cell as it was.", "The energies of the metals with a U, and of O₂, F₂ and Cl₂, each have a shift that is fitted to measured formation enthalpies.", "A label such as O1 counts that element's sites, in the structure's order.", "The formation energy is relative to bcc Cs, Mn's fitted energy, graphite and O₂'s fitted energy.", "Our list of phases has no other structure of this formula, so none was compared.", "Its gap is called direct or indirect in the zone of the magnetic cell, which is twice as large as the crystal's primitive cell and folds its bands.", "In our tests on oxides, the gap in r²SCAN with a U missed measured ones by 0.5 eV on average, and was about as often too wide as too narrow.", "r²SCAN+U can choose the wrong magnetic order, or give one to a crystal that really has none."], "caution": "Some of these results are doubtful; see the notes after them.", "values": {"formation_energy_eV_per_atom": -1.806, "energy_above_hull_meV_per_atom": 0, "band_gap_eV": 1.52, "gap_is_direct": false, "least_direct_gap_eV": 1.59, "density_g_per_cm3": 3.61, "volume_Å3_per_atom": 14.14, "magnetic_order": "antiferromagnetic", "kind_of_order_is_decided_in_this_method": true, "net_moment_μB_per_formula_unit": 0.0, "dimensions_of_bonding": 3, "is_polar": false, "nearest_neighbours_Å": {"C–O": 1.26, "Mn–O": 1.94, "Cs–O": 3.04}, "neighbours": {"Cs": "8 O (4 at 3.04, 2 at 3.05 and 2 at 3.46 Å) [2 more O at 3.73 Å]", "Mn": "6 O (2 at 1.94, 2 at 1.95 and 2 at 2.23 Å) [MnO₆ octahedron, uneven bonds]", "C": "3 O (1 at 1.26 and 2 at 1.30 Å)", "O1": "1 C at 1.30 Å, 1 Mn at 1.95 Å (C–O–Mn 129°) and 1 Cs at 3.05 Å", "O2": "1 C at 1.30 Å, 1 Mn at 1.94 Å (C–O–Mn 131°) and 1 Cs at 3.04 Å", "O3": "1 C at 1.26 Å, 1 Mn at 2.23 Å (C–O–Mn 129°) and 2 Cs at 3.04 and 3.46 Å"}, "shortest_distances_of_other_pairs_Å": {"Cs–C": 3.57}, "lowest_mixture_of_other_formulas": [{"formula": "Cs2C2O5", "space_group": "P2_1", "share_of_atoms": 0.409, "formation_energy_eV_per_atom": -1.837, "structure_is_from": "our own calculations"}, {"formula": "MnCO3", "space_group": "R-3c", "share_of_atoms": 0.227, "formation_energy_eV_per_atom": -1.855, "structure_is_from": "the Materials Project"}, {"formula": "CO2", "space_group": "Pa-3", "share_of_atoms": 0.191, "formation_energy_eV_per_atom": -1.463, "structure_is_from": "the Materials Project"}, {"formula": "CsMn6O12", "space_group": "C2/m", "share_of_atoms": 0.173, "formation_energy_eV_per_atom": -1.931, "structure_is_by_analogy": true}], "energy_above_that_mixture_meV_per_atom": -20}, "structure": {"cell": {"a": 4.717, "b": 4.93, "c": 7.355, "alpha": 92.45, "beta": 106.38, "gamma": 118.21}, "sites": [["Cs", "1a", 0, 0, 0], ["Mn", "1g", 0, 0.5, 0.5], ["C", "2i", 0.4414, 0.2382, 0.6627], ["O", "2i", 0.201, 0.2956, 0.6679], ["O", "2i", 0.2767, 0.5287, 0.3429], ["O", "2i", 0.407, 0.9728, 0.6816]], "relaxed_in": "r²SCAN+U (U = 1.7 eV on Mn)", "before_relaxation": {"source": "a guess, made by putting other elements into another crystal's structure, and relaxing or resizing it with learned potentials", "space_group": "P-1", "cell": {"a": 4.736, "b": 4.957, "c": 7.344, "alpha": 91.31, "beta": 108.1, "gamma": 118.41}, "sites": [["Cs", "1a", 0, 0, 0], ["Mn", "1g", 0, 0.5, 0.5], ["C", "2i", 0.4466, 0.2412, 0.6627], ["O", "2i", 0.2161, 0.3085, 0.6733], ["O", "2i", 0.2673, 0.5296, 0.3422], ["O", "2i", 0.4018, 0.9714, 0.6768]]}}, "notes_on_the_results": {"notes": ["Through its 6 O, Mn shares corners with 6 C. Through its 3 O, C shares corners with 3 Mn. That count leaves out Cs.", "The relaxed crystal is itself among the listed phases, one built by analogy with a form of RbMnC₂O₆.", "Occupations of the d shells' natural orbitals, out of 1 for each spin, with U = 1.7 eV on Mn: Mn, majority 1.00, 0.99 × 2, 0.98, 0.46 and minority 0.23, 0.13, 0.07, 0.06, 0.04.", "The electrons with a U may settle in several states, and this is the lowest that a search found in this cell."]}, "run_times": {"relaxation_and_ground_state": ["The learned potential PET-OMat, first guess at the structure, which DFT may not use (10 atoms): 10 s on 4 vCPUs (Intel Xeon).", "r²SCAN+U single point, 11 runs (spin-polarised): from 9 s (10 atoms, 60 k-points, light settings) to 17 s (10 atoms, 75 k-points) on 4 vCPUs, summing to 2.1 min.", "r²SCAN+U single point, 9 runs (spin-polarised): from 5 s (20 atoms, 30 k-points, light settings) to 21 s (20 atoms, 144 k-points) on 16 vCPUs, summing to 83 s.", "r²SCAN+U search for the lowest filling of the orbitals, 2 runs (spin-polarised, light settings): 8 s (10 atoms, 18 k-points) and 11 s (20 atoms, 12 k-points) on 4 vCPUs (AMD EPYC).", "r²SCAN+U relaxation (10 atoms, 75 k-points, spin-polarised, 7 steps): 9 s on 16 vCPUs (AMD EPYC).", "r²SCAN+U single point with band energies, 3 runs (20 atoms, 144 k-points, spin-polarised): from 20 s (bands at 147 k-points) to 25 s (bands at 44 k-points) on 16 vCPUs (AMD EPYC), summing to 65 s.", "Together these used 52 vCPU-minutes."]}}